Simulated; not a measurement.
{"formula": "CsBiCdCl6", "space_group": "P312", "property": "band gap", "method": {"name": "HSE06, without phonons or spin–orbit coupling, but for the values that name the coupling", "program": "dft", "known_error": "In our tests on 56 compounds of Tl, Pb or Bi, HSE06 without spin–orbit coupling missed the measured gap by 0.5 eV on average, and was usually too wide."}, "notes": ["HSE06's band edges were sought on its k-mesh, at points where the ground state's bands lie at or near their edges, and where its own levels pointed to a narrower gap. So a place that symmetry doesn't fix is usually taken from those bands, and is only rough.", "The change that spin–orbit coupling makes to the gap is from HSE06 made self-consistent with it.", "In our tests on 16 gaps under 4 eV, HSE06 with the coupling was 0.2 eV narrower than measured on average, and it can be 1 eV narrower in an ionic crystal.", "Coordinates of k are in the reciprocal axes of the conventional cell."], "structure": {"cell": {"a": 6.95, "c": 7.555}, "sites": [["Cs", "1a", 0, 0, 0], ["Bi", "1d", "1/3", "2/3", 0.5], ["Cd", "1f", "2/3", "1/3", 0.5], ["Cl", "6l", 0.3797, 0.0094, 0.7046]], "relaxed_in": "r²SCAN+rVV10", "starting_structure": "a calculated one from the Alexandria database"}, "values": {"band_gap_eV": 5.06, "gap_type": "indirect", "valence_top_at": "near k = (0.67, −0.33, 0.44)", "conduction_bottom_at": "A", "least_direct_gap_eV": 5.11, "least_direct_gap_at": "near k = (0.33, 0.33, 0.25)", "band_gap_with_spin_orbit_eV": 3.87, "gap_type_with_spin_orbit": "indirect, but nearly direct", "least_direct_gap_with_spin_orbit_eV": 3.89}, "ground_state": {"method": "r²SCAN+rVV10", "program": "dft", "energy_above_hull_meV_per_atom": 36, "band_gap_eV": 4.51, "band_gap_with_spin_orbit_eV": 3.33, "magnetic_order": "none"}, "run_times": {"this_property": ["HSE06 single point with band energies, 2 runs (9 atoms, 3×3×3 k-mesh): 35 s (bands at 4 k-points) and 45 s (bands at 5 k-points) on 16 vCPUs (Intel Xeon).", "HSE06+SOC single point with band energies (9 atoms, 3×3×3 k-mesh, bands at 4 k-points): 5.6 min on 16 vCPUs (Intel Xeon).", "Together these used 1.8 vCPU-hours."]}}